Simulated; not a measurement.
{"formula": "Sr2ScUO6", "space_group": "P2_1/c", "property": "relaxed structure and formation energy", "method": {"name": "r²SCAN+U (U = 1 eV on uranium)", "program": "dft", "known_error": "On oxides and halides of Ce and uranium in our tests, it missed measured formation enthalpies by 0.04 eV per atom on average."}, "notes": ["A learned potential took the relaxation's first steps, and DFT finished it. No distortion of lower symmetry was looked for, except any that an order of spins or orbitals brings, so the crystal may be unstable against one.", "The values with spin–orbit coupling rest on a further run, with no atom moved and the spins started along c. All the others leave it out.", "The hull is built from a list of measured and predicted phases of these elements, in the same method. Most of those were relaxed by a learned potential and then loosely by DFT, which in a few left the potential's cell as it was.", "The energies of the metals with a U, and of O₂, F₂ and Cl₂, each have a shift that is fitted to measured formation enthalpies.", "A label such as O1 counts that element's sites, in the structure's order.", "Our list of phases has no other structure of this formula, so none was compared.", "The moments on uranium are the spins alone, without the orbital moment, which opposes the spin and is usually as large or larger. The real moments on uranium, and their order, may be quite different, or they may vanish.", "Uranium has no stable isotope, so this crystal is radioactive.", "The formation energy isn't corrected for spin–orbit coupling.", "In our tests on UO₂, CeO₂ and CeF₃, the gap in r²SCAN+U was about 1 to 3 eV too narrow (against the measured gaps in Chen and Kaltsoyannis, J. Phys. Chem. C 126, 11426, 2022; Lukens et al., Chemical Science, 2023; and Itoh et al., Journal of Luminescence, 2009).", "With spin–orbit coupling a gap in r²SCAN+U is usually too narrow, so it needn't be nearer the real one than the gap without.", "r²SCAN+U can choose the wrong magnetic order, or give one to a crystal that really has none."], "caution": "Some of these results are doubtful; see the notes after them.", "structure": {"cell": {"a": 5.85, "b": 5.916, "c": 10.137, "beta": 125.09}, "sites": [["Sr", "4e", 0.2406, 0.0366, 0.7493], ["Sc", "2a", 0, 0, 0], ["U", "2d", 0.5, 0, 0.5], ["O", "4e", 0.165, 0.2122, 0.4567], ["O", "4e", 0.2423, 0.7094, 0.4552], ["O", "4e", 0.331, 0.0242, 0.2479]], "relaxed_in": "r²SCAN+U (U = 1 eV on uranium)", "before_relaxation": {"source": "a calculated one from the Alexandria database", "space_group": "P2_1/c", "cell": {"a": 5.886, "b": 5.959, "c": 10.209, "beta": 125.08}, "sites": [["Sr", "4e", 0.2409, 0.0362, 0.7494], ["Sc", "2a", 0, 0, 0], ["U", "2d", 0.5, 0, 0.5], ["O", "4e", 0.1666, 0.2118, 0.4573], ["O", "4e", 0.2432, 0.7102, 0.4557], ["O", "4e", 0.3309, 0.0244, 0.2487]]}}, "values": {"formation_energy_eV_per_atom": -3.612, "energy_above_hull_meV_per_atom": 0, "band_gap_eV": 2.64, "gap_is_direct": true, "least_direct_gap_eV": 2.64, "density_g_per_cm3": 6.41, "volume_Å3_per_atom": 14.35, "magnetic_order": "ferromagnetic", "kind_of_order_is_decided_in_this_method": false, "net_moment_μB_per_formula_unit": 1.0, "band_gap_with_spin_orbit_eV": 2.41, "dimensions_of_bonding": 3, "is_polar": false, "nearest_neighbours_Å": {"Sc–O": 2.12, "U–O": 2.15, "Sr–O": 2.52}, "neighbours": {"Sr": "8 O at 2.52 to 2.96 Å [2 more O at 3.36 to 3.38 Å]", "Sc": "6 O at 2.12 Å [ScO₆ octahedron]", "U": "6 O (4 at 2.15 and 2 at 2.16 Å) [UO₆ octahedron]", "O1": "1 Sc at 2.12 Å, 1 U at 2.15 Å and 3 Sr (1 at 2.54, 1 at 2.81 and 1 at 2.93 Å)", "O2": "1 Sc at 2.12 Å, 1 U at 2.16 Å and 3 Sr (1 at 2.54, 1 at 2.79 and 1 at 2.96 Å)", "O3": "1 Sc at 2.12 Å, 1 U at 2.15 Å and 2 Sr at 2.52 and 2.65 Å"}, "shortest_distances_of_other_pairs_Å": {"Sr–Sc": 3.43, "Sr–U": 3.44}, "lowest_mixture_of_other_formulas": [{"formula": "Sr4U2O9", "space_group": "P2_1/c", "share_of_atoms": 0.75, "formation_energy_eV_per_atom": -3.45, "structure_is_from": "the Materials Project"}, {"formula": "Sc2O3", "space_group": "Ia-3", "share_of_atoms": 0.25, "formation_energy_eV_per_atom": -3.946, "structure_is_from": "the Materials Project"}], "energy_above_that_mixture_meV_per_atom": -38}, "notes_on_the_results": {"notes": ["Another state ties with parallel spins, which are shown by convention.", "The lowest orders that were compared lie within 1 meV per magnetic atom of each other, so in this method the crystal would order only below about 10 K, if at all, unless other pairs of spins couple more strongly.", "Through its 8 O, Sr shares faces with 1 Sc and 1 U, edges with 4 Sr, 2 Sc and 2 U, and corners with 6 Sr, 1 Sc and 1 U. Through its 6 O, Sc shares faces with 2 Sr, edges with 4 Sr, and corners with 2 Sr and 6 U. Through its 6 O, U shares faces with 2 Sr, edges with 4 Sr, and corners with 2 Sr and 6 Sc.", "The formation energy is relative to fcc Sr (ferromagnetic in r²SCAN, unlike the real metal; the moments lower that metal by about 8 meV per Sr atom), hcp Sc (ferromagnetic in r²SCAN, unlike the real metal; the moments lower that metal by about 40 meV per Sc atom), uranium's fitted energy and O₂'s fitted energy.", "The relaxed crystal is itself among the listed phases, one from Alexandria.", "The magnetic order is undecided, since the lowest states are too close to rank with confidence.", "The gap depends on the order: in r²SCAN+U and on the same k-points, another state, with opposed spins and no net moment, has a gap that is 0.12 eV wider.", "Occupations of the f shells' natural orbitals, out of 1 for each spin, with U = 1 eV on uranium: U, majority 1.00, 0.23 × 2, 0.22, 0.09, 0.08 × 2 and minority 0.18 × 2, 0.17, 0.08 × 3, 0.00. These 5f orbitals are found without spin–orbit coupling, which would mix them, so the real states are combinations of them.", "The electrons with a U may settle in several states, and this is the lowest that a search found in this cell.", "The band gap is direct, at the zone-boundary point k = (0.5, 0, 0). Both edges of the gap belong to the majority spin. The valence bands are as high at Γ, to within 0.01 eV. Here k is in the reciprocal axes of the conventional cell."]}, "run_times": {"relaxation_and_ground_state": ["The learned potential PET-OMat, first guess at the structure, which DFT may not use (20 atoms): 10 s on 4 vCPUs (AMD EPYC).", "r²SCAN+U single point, 8 runs (20 atoms): from 10 s (36 k-points, light settings) to 72 s (24 k-points, spin-polarised, light settings) on 4 vCPUs, summing to 5.3 min.", "r²SCAN+U single point, 10 runs (spin-polarised): from 12 s (20 atoms, 36 k-points, light settings) to 1.8 min (40 atoms, 80 k-points) on 16 vCPUs, summing to 5.5 min.", "r²SCAN+U search for the lowest filling of the orbitals, 2 runs (20 atoms, 8 k-points, spin-polarised, light settings): 14 s to 2.0 min each on 4 vCPUs (AMD EPYC).", "r²SCAN+U relaxation (20 atoms, 36 k-points, spin-polarised, 7 steps): 67 s on 16 vCPUs (AMD EPYC).", "r²SCAN+U single point with band energies, 4 runs (20 atoms, spin-polarised): from 16 s (24 k-points, bands at 14 k-points) to 57 s (160 k-points, bands at 96 k-points) on 16 vCPUs (AMD EPYC), summing to 2.8 min.", "r²SCAN+U+SOC single point with band energies, 2 runs (20 atoms, 24 k-points): 82 s (bands at 14 k-points) and 11 min (with a search for the band edges over many further k-points) on 16 vCPUs (AMD EPYC).", "Together these used 6.4 vCPU-hours."]}}